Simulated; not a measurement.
{"formula": "Lu2MgS4", "space_group": "Fd-3m", "property": "electronic permittivity and Born charges", "method": {"name": "HSE06 perturbation theory, with the ions held, on the structure from r²SCAN", "program": "dft", "known_error": "In our tests of HSE06 on 19 crystals without moments, the electronic permittivity was typically 2% from the measured one, and at worst 35% too low."}, "notes": ["The indices and the reflectance, at normal incidence, hold well below the gap and above the vibrations, and the polarisability is by Clausius and Mossotti's relation.", "Tensors have x along a and y in the plane of a and b, and a Born tensor is that of the atom at its site's listed position, with a row for each direction of the field.", "The structure's stability wasn't tested in HSE06.", "The remaining notes are on the crystal's structure and ground state.", "The gap in r²SCAN is typically 20 to 30% too narrow, by our tests."], "caution": "Some of these results are doubtful; see the notes after them.", "structure": {"origin_choice": 2, "cell": {"a": 10.95}, "sites": [["Lu", "16c", 0, 0, 0], ["Mg", "8b", 0.375, 0.375, 0.375], ["S", "32e", 0.2443, 0.2443, 0.2443]], "relaxed_in": "r²SCAN", "starting_structure": "a measured one from the Crystallography Open Database"}, "values": {"electronic_permittivity": 4.82, "refractive_index": 2.19, "principal_refractive_indices": [2.195, 2.195, 2.195], "birefringence": 0.0, "reflectance_below_the_gap": 0.14, "electronic_polarisability_Å3_per_formula_unit": 21.9, "electronic_permittivity_tensor": [[4.82, 0, 0], [0, 4.82, 0], [0, 0, 4.82]], "born_charges_e": [{"site": "Lu", "mean": 3.42, "tensor": [[3.42, 0.58, 0.58], [0.58, 3.42, 0.58], [0.58, 0.58, 3.42]]}, {"site": "Mg", "mean": 2.4}, {"site": "S", "mean": -2.31, "tensor": [[-2.31, -0.07, -0.07], [-0.07, -2.31, -0.07], [-0.07, -0.07, -2.31]]}]}, "ground_state": {"method": "r²SCAN", "program": "dft", "energy_above_hull_meV_per_atom": 0, "magnetic_order": "none"}, "notes_on_the_results": {"notes": ["Those differ slightly, which adds to the error of any difference between the runs, and can by itself fail a check.", "The field's k-mesh was a little too coarse. So HSE06's response is corrected by two thirds of the change that r²SCAN shows from that mesh to a converged one, since HSE06's electronic permittivity changed by about that share in our tests. Uncorrected, the mean electronic permittivity is 4.74.", "The remaining notes are on the crystal's structure and ground state.", "Learned potentials relaxed some other structures of this formula and put them higher, and DFT didn't calculate them, so one may still be lower."]}, "run_times": {"this_property": ["HSE06 single point (14 atoms, 16 k-points): 13 s on 16 vCPUs (AMD EPYC).", "HSE06 DFPT permittivity and Born charges with their ground state (14 atoms, 16 k-points): 2.6 min on 16 vCPUs (AMD EPYC).", "r²SCAN DFPT permittivity and Born charges with their ground state (14 atoms, 16 k-points): 61 s on 4 vCPUs (AMD EPYC).", "r²SCAN DFPT permittivity and Born charges with their ground state (14 atoms, 4×4×4 k-mesh, further k-points of its own for the field's response): 13 s on 16 vCPUs (AMD EPYC).", "Together these used 52 vCPU-minutes."]}}